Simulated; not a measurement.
{"formula": "C4H20N18O2", "space_group": "P-1", "property": "Bader charges", "method": {"name": "r²SCAN+rVV10, with Bader's analysis of the density", "program": "our DFT code", "known_error": "In our tests on over 100 crystals, our DFT code's and VASP's mean charges of an element differed by 0.01 e in the median, and by about 0.3 e at most, in perchlorates, where our DFT code's match a calculation with all the electrons."}, "notes": ["Sites are numbered by element in the order of the structure's list, and are given only where an element's atoms differ by 0.05 e or more.", "A Bader charge is not an oxidation state: in a salt it's usually smaller, and in an alloy it also counts how the atoms share the space.", "Our own script averages the atoms' charges, and gives any maximum of the density on a bond between two like atoms of a non-metal or metalloid to those atoms.", "The remaining notes are on the crystal's structure and ground state.", "In a crystal of molecules, the gap in r²SCAN+rVV10 was typically 35 to 45% narrower than by G₀W₀ in our tests."], "caution": "The crystal's structure or ground state is in some doubt; see the notes after the results.", "values": {"mean_charges_e": {"C": 1.44, "H": 0.49, "O": -1.27, "N": -0.72}, "charges_of_unlike_sites_e": {"C1": 1.05, "C2": 1.83, "H1": 0.49, "H2": 0.42, "H3": 0.4, "H4": 0.62, "H5": 0.44, "H6": 0.43, "H7": 0.51, "H8": 0.61, "H9": 0.49, "H10": 0.51, "N1": -0.74, "N2": -0.18, "N3": -0.71, "N4": -0.94, "N5": -0.74, "N6": -0.74, "N7": -0.17, "N8": -0.95, "N9": -1.33}, "mean_basin_volumes_Å3": {"C": 5.4, "H": 2.9, "O": 19.0, "N": 13.5}}, "structure": {"cell": {"a": 7.493, "b": 7.369, "c": 7.949, "alpha": 79.93, "beta": 68.85, "gamma": 61.81}, "sites": [["C", "2i", 0.0615, 0.4313, 0.4239], ["C", "2i", 0.4112, 0.7018, 0.312], ["H", "2i", 0.0968, 0.8949, 0.3617], ["H", "2i", 0.0828, 0.7101, 0.1558], ["H", "2i", 0.2074, 0.823, 0.7008], ["H", "2i", 0.2068, 0.1594, 0.9787], ["H", "2i", 0.2051, 0.8492, 0.0354], ["H", "2i", 0.2581, 1.0146, 0.602], ["H", "2i", 0.2686, 0.4733, 0.7768], ["H", "2i", 0.398, 0.9912, 0.8424], ["H", "2i", 0.4097, 0.4698, 0.9152], ["H", "2i", 0.4417, 0.2866, 0.516], ["O", "2i", 0.2419, 0.0736, 0.8788], ["N", "2i", 0.0137, 0.5767, 0.7026], ["N", "2i", 0.1526, 0.2775, 0.1843], ["N", "2i", 0.2306, 0.899, 0.5809], ["N", "2i", 0.2253, 0.7777, 0.2819], ["N", "2i", 0.2191, 0.7261, 0.1226], ["N", "2i", 0.2671, 0.296, 0.3909], ["N", "2i", 0.3193, 0.2019, 0.2397], ["N", "2i", 0.4179, 0.7617, 0.4577], ["N", "2i", 0.4094, 0.4354, 0.7974]], "relaxed_in": "r²SCAN+rVV10", "starting_structure": "a calculated one from the Materials Cloud three-dimensional crystals database, as copied in the data set Massive Atomic Diversity"}, "ground_state": {"method": "r²SCAN+rVV10", "program": "our DFT code", "energy_above_hull_meV_per_atom": 198, "magnetic_order": "none"}, "notes_on_the_results": {"notes": ["The remaining notes are on the crystal's structure and ground state.", "The crystal's relaxation moved far from the starting structure."]}, "run_times": {"this_property": ["Our DFT code, r²SCAN+rVV10 single point with Bader charges (44 atoms, 120 k-points): 34 s on 16 vCPUs (Intel Xeon)."]}}